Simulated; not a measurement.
{"reaction": "SiBr2 → SiBr + Br", "what": "Loss of Br from silicon dibromide as a radical, in the gas", "about": "Each species is calculated as one uncharged molecule in vacuum, in its lowest form found, whatever its form in a real solid, liquid or vapour. Molecules are chosen to fill series, and some have never been made.", "series": ["Loss of Br from MBr2 as a radical, in the gas", "Loss of X from SiX2 as a radical, in the gas", "Loss of Br from SiBrₙ as a radical, in the gas"], "method": {"program": "The DFT code, in Gaussian basis sets, with all electrons and scalar relativity (X2C).", "structures": "Shapes, conformers and spins were searched with the learned potential OrbMol-v2. The lowest few of each spin were then relaxed in PBE0-D3(BJ), which also gave the harmonic vibrations. That used x2c-TZVPPall on C and H, and the energies' basis on other atoms.", "energies": "Single points on those structures, each with a search for lower electronic states, in x2c-TZVPPall (quadruple zeta from K on) with added diffuse functions, and with no counterpoise correction. Open shells are unrestricted, and so is a singlet where that lowers it. Each species has the spin that is lowest in ωB97M-V, which is the main method. ωB97M(2) is a double hybrid.", "CCSD(T)": "On restricted Hartree–Fock orbitals, in x2c-TZVPPall, plus MP2's change on going to x2c-QZVPPall with added diffuse functions. Hf to Hg instead have cc-pwCVTZ-PP and cc-pwCVQZ-PP, with core potentials. The valence is correlated, with any shells just under it, and the rest is frozen. It isn't extrapolated to a complete basis.", "thermal_terms": "An ideal gas at 1 bar, of rigid rotors with PBE0-D3(BJ)'s unscaled harmonic vibrations. The entropy of modes under about 100 cm⁻¹ is damped by Grimme's formula. Only one conformer counts, so entropies and free energies of floppy molecules are rough. All the methods share these terms, and the spin–orbit shift.", "charges_and_bond_orders": "Intrinsic charges and spin populations come from the DFT code's own form of intrinsic atomic orbitals, and bond orders are Wiberg–Mayer indices in similar orbitals.", "spin_orbit_coupling": "Only degenerate radicals' first-order lowering is counted, from their PBE0 orbitals, or for a free atom from the DFT code's built-in PBE atom."}, "check_against_measurements": "On 36 measured main-group bond enthalpies (nearly all to H, halogens or alkyls, and none of them to Ga or In), ωB97M-V is off by a mean of 10 kJ/mol (3.1%), and passes the marks that were set beforehand. Its changes between like molecules are 18% off, and 40 of the 40 clear ones have the right sign. The other methods' mean errors are PBE0-D3(BJ) 4.7% on 39, r²SCAN-D4 5.4% on 39, ωB97M(2) 3.3%, CCSD(T) 3.3% on 38. Cases that the two ωB97M functionals were probably fitted to don't count for those.", "check_of_the_search": "Of 139 random reactions that were searched again, with 2.5 times the effort and other random starts, 0 of 263 species and 2 of 32 saddles came out over 4 kJ/mol lower. The largest fall in a barrier was 41 kJ/mol (13%). The reaction enthalpies moved by a mean of 0.1 kJ/mol (0.04%). That leaves out 1 whose repeat hadn't ended.", "products_less_reactants": {"enthalpy_at_298_K_kJ_per_mol": {"ωB97M-V": 359.3, "PBE0-D3(BJ)": 358.7, "r²SCAN-D4": 361.6, "ωB97M(2)": 363.2, "CCSD(T)": 354.9}, "agreement": "The 5 values agree on its sign. They span 8 kJ/mol, or 2% of ωB97M-V's.", "its_parts_kJ_per_mol": {"ωB97M-V electronic energy": 377.4, "spin–orbit shift": -17.9, "PBE0-D3(BJ) zero-point energy": -3.1, "heating to 298 K": 2.9}, "PBE0-D3(BJ)_entropy_at_298_K_J_per_mol_K": 117, "ωB97M-V_Gibbs_energy_at_1_bar_kJ_per_mol": {"298 K": 324, "500 K": 300, "700 K": 275}, "D3(BJ)_dispersion's_part_of_PBE0's_value_kJ_per_mol": 5.9}, "the_broken_bond_in_PBE0-D3(BJ)": {"ligand": "Br", "distances_Å": {"Si–Br": 2.246}, "bond_order": 1.12, "relaxed_force_constant_N_per_m": 195, "ligand's_intrinsic_charge_e": -0.22, "ligand's_Bader_charge_e": -0.67, "electronic_energy_to_part_the_unrelaxed_fragments_kJ_per_mol": 376, "their_relaxation_afterwards_kJ_per_mol": {"the rest": 0, "the ligand": 0}}, "ceilings_on_the_rate": {"method": "A rough ceiling, as no path was searched: the equilibrium constant, times the rate at which the two products would rejoin if every collision of hard spheres 5 Å across did so, and at most kT/h. A barrier to rejoining, a change of spin or the need to line up makes the real rate lower, perhaps by powers of ten. It's the forward rate alone, in the high-pressure limit, so a small molecule at a reactor's pressure can be far slower, and a surface far faster. The rates aren't checked against measurements, and an error of 10 kJ/mol changes one 8-fold at 300 °C. The methods share their entropies, whose error can be tenfold too, and isn't in the spread.", "200 °C": {"log10_of_the_rate_per_s": {"ωB97M-V": -23.7, "PBE0-D3(BJ)": -23.7, "r²SCAN-D4": -24.0, "ωB97M(2)": -24.2, "CCSD(T)": -23.2}, "spread_across_methods_in_powers_of_ten": 0.9, "in_ωB97M-V": {"set_by": "the products' parting", "ΔH_kJ_per_mol": 360, "log10_of_the_prefactor_of_exp(−ΔH/RT)_per_s": 16.0}}, "300 °C": {"log10_of_the_rate_per_s": {"ωB97M-V": -16.8, "PBE0-D3(BJ)": -16.8, "r²SCAN-D4": -17.0, "ωB97M(2)": -17.2, "CCSD(T)": -16.4}, "spread_across_methods_in_powers_of_ten": 0.8, "in_ωB97M-V": {"set_by": "the products' parting", "ΔH_kJ_per_mol": 360, "log10_of_the_prefactor_of_exp(−ΔH/RT)_per_s": 16.0}}, "400 °C": {"log10_of_the_rate_per_s": {"ωB97M-V": -12.0, "PBE0-D3(BJ)": -11.9, "r²SCAN-D4": -12.1, "ωB97M(2)": -12.3, "CCSD(T)": -11.6}, "spread_across_methods_in_powers_of_ten": 0.6, "in_ωB97M-V": {"set_by": "the products' parting", "ΔH_kJ_per_mol": 361, "log10_of_the_prefactor_of_exp(−ΔH/RT)_per_s": 16.0}}}, "species": [{"species": "SiBr2", "name": "silicon dibromide", "formula": "Br2Si", "spin": "singlet", "spins_tried": ["singlet", "triplet"], "starts_relaxed": {"by the learned potential": 14, "by DFT, until clearly higher": 6}, "in_PBE0-D3(BJ)": {"bonds_to_the_centre": [{"ligand": "Br", "count": 2, "distances_Å": {"Si–Br": 2.246}, "bond_order": 1.12, "relaxed_force_constant_N_per_m": 195, "ligand's_intrinsic_charge_e": -0.22}], "angles_degrees": {"Br–Si–Br": [102]}, "centre's_charge_e": {"intrinsic": 0.45, "Bader": 1.34}, "dipole_moment_D": 0.83, "highest_filled_level_eV": -7.54, "orbital_gap_eV": 4.48, "zero_point_energy_kJ_per_mol": 5.6, "entropy_at_298_K_J_per_mol_K": 305, "strongest_harmonic_infrared_bands_[cm⁻¹,km/mol]": [[406, 199]], "atoms_Å": "Si 0.000 0.000 0.000; Br 1.300 0.290 -1.808; Br 1.231 -1.410 1.240"}}, {"species": "SiBr", "name": "silicon monobromide", "formula": "BrSi", "spin": "doublet", "⟨S²⟩_in_ωB97M-V": 0.752, "spins_tried": ["doublet", "quartet"], "starts_relaxed": {"by the learned potential": 18, "by DFT, until clearly higher": 2}, "in_PBE0-D3(BJ)": {"bonds_to_the_centre": [{"ligand": "Br", "count": 1, "distances_Å": {"Si–Br": 2.229}, "bond_order": 1.27, "relaxed_force_constant_N_per_m": 215, "ligand's_intrinsic_charge_e": -0.19}], "centre's_charge_e": {"intrinsic": 0.19, "Bader": 0.69}, "centre's_intrinsic_spin_population": 0.95, "dipole_moment_D": 0.73, "highest_filled_level_eV": -5.25, "orbital_gap_eV": 2.11, "zero_point_energy_kJ_per_mol": 2.5, "entropy_at_298_K_J_per_mol_K": 247, "strongest_harmonic_infrared_bands_[cm⁻¹,km/mol]": [[420, 70]], "atoms_Å": "Si 0.000 0.000 0.000; Br -0.304 1.059 1.937"}}, {"species": "Br", "name": "bromine atom", "formula": "Br", "smiles": "[Br]", "spin": "doublet", "⟨S²⟩_in_ωB97M-V": 0.752}], "run_times": ["search over shapes, conformers and spins, with the learned potential OrbMol-v2, 2 runs (2 to 3 atoms): 9 to 10 s each on 4 vCPUs (AMD EPYC).", "PBE0-D3(BJ) relaxations and vibrations, in the DFT code, 3 runs (1 to 3 atoms): 7 to 97 s each on 4 vCPUs (AMD EPYC, Intel Xeon).", "single points in four functionals, with PBE0's charges and bond orders, in the DFT code, 3 runs (1 to 3 atoms): 12 to 27 s each on 4 vCPUs (AMD EPYC, Intel Xeon).", "CCSD(T) in a triple-zeta basis, and MP2 in a quadruple-zeta one, in the DFT code (3 atoms): 6 s on 8 vCPUs (AMD EPYC).", "CCSD(T) in a triple-zeta basis, and MP2 in a quadruple-zeta one, in the DFT code, 2 runs (1 to 2 atoms): 4 to 12 s each on 4 vCPUs (AMD EPYC).", "PBE0-D3(BJ) single points of the two unrelaxed fragments, in the DFT code (2 atoms): 6 s on 4 vCPUs (AMD EPYC)."]}